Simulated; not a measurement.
{"formula": "MgPd2Al2", "space_group": "P4/mbm", "property": "electric field gradients and quadrupole couplings", "method": {"name": "r²SCAN", "program": "our DFT code", "known_error": "In our tests on 74 crystals, 83 quadrupole couplings of various elements lay typically 10% from the measured ones, and within 25% four times in five, though small ones can be far off."}, "notes": ["The gradients are for atoms at rest. Vzz is the tensor's principal value of largest size. A coupling is the size of eQVzz/h, for the isotope's tabulated quadrupole moment Q (Stone, IAEA, INDC(NDS)-0833, 2021).", "The gradient at Pd is what is left of large parts that cancel. In our repeats of gradients over 0.3 × 10²¹ V/m² that passed our other checks, our DFT code's and VASP's sizes differed by over a quarter at 3 of 36 sites of Pd and 12 of 55 of Pt."], "caution": "Some of these results are doubtful; see the notes after them.", "values": {"sites": {"Mg": {"Vzz_1e21_V_per_m2": 2.64, "asymmetry": 0.0, "isotope": "25Mg", "quadrupole_coupling_size_MHz": 12.7, "highest_NQR_line_MHz": 3.81}, "Pd": {"Vzz_1e21_V_per_m2": 4.89, "asymmetry": 0.77, "isotope": "105Pd", "quadrupole_coupling_size_MHz": 78.0, "highest_NQR_line_MHz": 21.4}, "Al": {"Vzz_1e21_V_per_m2": 1.45, "asymmetry": 0.67, "Vzz_axis": "at right angles to c", "isotope": "27Al", "quadrupole_coupling_size_MHz": 5.15, "highest_NQR_line_MHz": 1.44}}}, "structure": {"cell": {"a": 7.223, "c": 3.012}, "sites": [["Mg", "2a", 0, 0, 0], ["Pd", "4g", 0.1479, 0.6479, 0], ["Al", "4h", 0.3533, 0.8533, 0.5]], "relaxed_in": "r²SCAN", "starting_structure": "a calculated one from the Alexandria database"}, "ground_state": {"method": "r²SCAN", "program": "our DFT code", "energy_above_hull_meV_per_atom": 35, "magnetic_order": "none"}, "notes_on_the_results": {"notes": ["By Löwdin's projections, Al's p orbital along the axis of Vzz holds 0.90 electrons, and the two across it 0.84 each on average. These counts move charge from anions to cations, so they compare only between sites with like neighbours, and to about 0.03 electron. In our tests an imbalance of under 0.2 electron followed the gradient poorly.", "At Mg and Pd, a coarser mesh of k-points may change the gradient by up to a quarter, or by 0.04 × 10²¹ V/m² where it is small."]}, "run_times": {"this_property": ["Our DFT code, r²SCAN single point with electric field gradients (10 atoms, 2,432 k-points): 11 s on 16 vCPUs (AMD EPYC).", "Our DFT code, r²SCAN single point with electric field gradients (10 atoms, 1,176 k-points): 14 s on 4 vCPUs (AMD EPYC).", "Our DFT code, r²SCAN single point (10 atoms, 550 k-points): 18 s on 4 vCPUs (AMD EPYC).", "Together these used 5.1 vCPU-minutes."]}}